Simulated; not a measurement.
{"formula": "Na3AgSn2O6", "space_group": "C2/m", "property": "electric field gradients and quadrupole couplings", "method": {"name": "r²SCAN", "program": "dft", "known_error": "In our tests on 74 crystals, 83 quadrupole couplings of various elements lay typically 10% from the measured ones, and within 25% four times in five, though small ones can be far off."}, "notes": ["The gradients are for atoms at rest. Vzz is the tensor's principal value of largest size. A coupling is the size of eQVzz/h, for the isotope's tabulated quadrupole moment Q (Stone, IAEA, INDC(NDS)-0833, 2021). A site's number counts its element's sites in the structure's order.", "Spin–orbit coupling is left out, which can move the gradients at and beside Sn. In our tests it moved some heavy elements' by next to nothing, and Bi's in Bi₂Se₃ by over half.", "The remaining notes are on the crystal's structure and ground state.", "r²SCAN puts Cu's and Ag's filled d levels too high, so such a compound's gap is typically 0.8 to 1.5 eV too narrow, and can close."], "caution": "Some of these results are doubtful; see the notes after them.", "values": {"sites": {"Na1": {"Vzz_1e21_V_per_m2": -2.14, "asymmetry": 0.22, "Vzz_axis": "towards a neighbouring O", "isotope": "23Na", "quadrupole_coupling_size_MHz": 5.39, "highest_NQR_line_MHz": 2.72}, "Na2": {"Vzz_1e21_V_per_m2": 1.27, "asymmetry": 0.94, "Vzz_axis": "at 90° to its shortest bond (to O)", "isotope": "23Na", "quadrupole_coupling_size_MHz": 3.2, "highest_NQR_line_MHz": 1.82}, "Ag": {"Vzz_1e21_V_per_m2": 6.0, "asymmetry": 0.07}, "Sn": {"Vzz_1e21_V_per_m2": 1.85, "asymmetry": 0.71}, "O1": {"Vzz_1e21_V_per_m2": 5.02, "asymmetry": 0.89, "isotope": "17O", "quadrupole_coupling_size_MHz": 3.11, "highest_NQR_line_MHz": 0.838}, "O2": {"Vzz_1e21_V_per_m2": 5.32, "asymmetry": 0.71, "isotope": "17O", "quadrupole_coupling_size_MHz": 3.29, "highest_NQR_line_MHz": 0.913}}}, "structure": {"cell": {"a": 5.632, "b": 9.703, "c": 5.8, "beta": 109.77}, "sites": [["Na", "2a", 0, 0, 0], ["Na", "4g", 0, 0.346, 0], ["Ag", "2d", 0, 0.5, 0.5], ["Sn", "4h", 0, 0.1677, 0.5], ["O", "4i", 0.1914, 0, 0.7166], ["O", "8j", 0.2327, 0.1914, 0.2848]], "relaxed_in": "r²SCAN", "starting_structure": "a calculated one, made by putting other elements into a structure from the Materials Project or the Crystallography Open Database and relaxing it with the learned potential PET-OMat"}, "ground_state": {"method": "r²SCAN", "program": "dft", "energy_above_hull_meV_per_atom": 40, "magnetic_order": "none"}, "notes_on_the_results": {"notes": ["Where the asymmetry is near 1, Vzz's sign and axis say little."]}, "run_times": {"this_property": ["r²SCAN single point with electric field gradients (12 atoms, 256 k-points): 29 s on 4 vCPUs (Intel Xeon)."]}}